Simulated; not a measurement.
{"formula": "TlCuPuSe3", "space_group": "Cmcm", "property": "effective masses", "method": {"name": "r²SCAN+rVV10 without spin–orbit coupling or phonons, as the bare bands' conductivity masses, averaged over each edge's carriers at 300 K", "program": "The DFT code and BoltzTraP2 26.3.1", "known_error": "We have no test on magnets or on bands as narrow as its electrons', whose masses depend strongly on the functional, and whose real carriers often hop as small polarons."}, "notes": ["A carrier's mass is the harmonic mean over directions.", "The distance to the next band is the least at one k-point, among the states within 0.1 eV of the edge.", "A density-of-states mass is that of one band with both spins which would hold as many carriers.", "The moments are held in their order, which a real crystal may have lost at 300 K. Another order, even of nearly the same energy, can halve or double a heavy mass.", "In reality an actinide's 5f bands are much changed by spin–orbit coupling and by correlation, which are left out, so the figures for any edge that is made of them are only a rough guide.", "Coordinates of k are in the reciprocal axes of the conventional cell.", "The remaining notes are on the crystal's structure and ground state.", "A partly filled 5f shell has several states in r²SCAN, and a calculation can end in one that is up to 0.1 eV per atom above the lowest, with another gap and another ranking of the magnetic orders.", "r²SCAN puts the filled 5f levels of plutonium too high and the empty ones too low, so the real gap may be much wider than r²SCAN's.", "The ground state's two gaps alone don't show whether spin–orbit coupling has inverted the bands.", "r²SCAN+rVV10 can choose the wrong magnetic order, or give one to a crystal that really has none."], "caution": "Some of these results are doubtful; see the notes after them.", "values": {"electron_mass_mₑ": 7.8, "electron_masses_by_direction_mₑ": {"along a": 4.7, "along c": 6.9, "along b": 35}, "electron_density_of_states_mass_mₑ": 7.9, "effective_density_of_conduction_states_at_300_K_per_cm3": 5.6e+20, "conduction_bottom_at": "near k = (0.45, 1, 0)", "distance_to_the_next_conduction_band_of_its_spin_eV": 0.0, "distance_to_the_conduction_bottom_of_the_other_spin_eV": 1.39, "hole_mass_mₑ": 2.9, "hole_masses_by_direction_mₑ": {"along c": 1.2, "along a": 6.2, "along b": 19}, "hole_density_of_states_mass_mₑ": 3.6, "effective_density_of_valence_states_at_300_K_per_cm3": 1.7e+20, "valence_top_at": "Γ", "distance_to_the_next_valence_band_of_its_spin_eV": 0.03, "distance_to_the_valence_top_of_the_other_spin_eV": 0.1}, "structure": {"cell": {"a": 4.097, "b": 14.112, "c": 10.64}, "sites": [["Tl", "4c", 0, 0.2515, 0.25], ["Cu", "4c", 0, 0.5364, 0.25], ["Pu", "4a", 0, 0, 0], ["Se", "4c", 0, 0.9353, 0.25], ["Se", "8f", 0, 0.3699, 0.5603]], "relaxed_in": "r²SCAN+rVV10", "starting_structure": "a calculated one from the Alexandria database"}, "ground_state": {"method": "r²SCAN+rVV10", "program": "dft", "energy_above_hull_meV_per_atom": 0, "magnetic_order": "ferromagnetic", "kind_of_order_is_decided_in_this_method": false}, "notes_on_the_results": {"notes": ["HSE06 puts the conduction bottom near k = (0.33, 1, 0), so the electrons' masses may differ from these.", "The gap of these bands, 0.23 eV, is well under HSE06's, 0.57, so their edges may be other states than the real ones, or have other shapes.", "The remaining notes are on the crystal's structure and ground state.", "The ground state's moments on plutonium are the spins alone, without the orbital moments that spin–orbit coupling brings. The real moments on plutonium, and their order, may be quite different, or they may vanish.", "The magnetic order is undecided, since the lowest states are too close to rank with confidence."]}, "run_times": {"this_property": ["r²SCAN+rVV10 single point with band energies, 7 runs (12 atoms, 144 k-points, spin-polarised): from 76 s (bands at 1 k-point) to 2.9 min (bands at 320 k-points) on 16 vCPUs (Intel Xeon), summing to 14 min.", "BoltzTraP2, band interpolation and Boltzmann transport (12 atoms, 16 bands, 525 irreducible k-points): 16 s on 4 vCPUs (AMD EPYC).", "Together these used 3.8 vCPU-hours."]}}